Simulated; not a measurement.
{"material": "amorphous Hf₆₅Ti₃₅ oxide", "nominal_atomic_percent": {"Hf": 21.67, "O": 66.67, "Ti": 11.67}, "how_its_cells_were_made": "The learned potential PET-MAD-S 1.6 cooled 6 melts of about 102 atoms (starting temperature 4000 to 4400 K) at 88 to 96 K/ps, with its pressure corrected to DFT's, to 45% of their starting temperature, and then to 300 K in a few ps. VASP, in r²SCAN+rVV10 without spin, then relaxed each glass's atoms and volume at 0 K. Springs kept the hot anions from pairing. So fast a quench leaves more disorder than a real glass has, and the composition may really crystallise or unmix.", "cell": "Number 3 of 6. One cell's values scatter about the glass's.", "atoms_in_the_cell": {"Hf": 22, "O": 68, "Ti": 12}, "structure": {"method": "A learned potential's quench, last relaxed in r²SCAN+rVV10 by our DFT code.", "cubic_cell_side_angstrom": 10.511, "positions_angstrom": {"Hf": [[0.43, 6.07, 7.83], [3.54, 6.43, 7.72], [10.4, 5.18, 0.45], [7.58, 1.28, 5.84], [1.5, 2.36, 2.75], [5.63, 4.11, 7.03], [8.67, 3.58, 8.3], [6.2, 0.97, 1.53], [3.49, 1.63, 7.69], [2.07, 9.09, 6.58], [8.79, 3.56, 3.04], [5.38, 9.34, 6.6], [9.68, 1.83, 0.46], [3.43, 5.45, 1.78], [8.98, 8.73, 0.03], [7.43, 6.52, 8.29], [6.68, 5.42, 0.77], [4.66, 6.47, 4.58], [1.92, 4.08, 5.89], [1.68, 7.73, 0.19], [8.68, 8.8, 6.5], [5.02, 8.53, 10.27]], "O": [[2.01, 8.75, 1.98], [7.87, 7.86, 4.12], [4.28, 4.65, 3.42], [9.3, 1.93, 6.92], [7.34, 10.29, 7.35], [6.04, 4.96, 5.15], [7.28, 4.53, 9.67], [0.0, 6.49, 3.64], [8.68, 10.3, 5.02], [8.67, 5.33, 1.58], [4.96, 9.44, 1.85], [10.08, 3.53, 9.79], [4.58, 8.39, 8.38], [9.49, 6.96, 6.48], [5.4, 5.82, 8.08], [7.58, 2.74, 4.48], [4.82, 4.58, 0.52], [5.02, 0.41, 8.1], [7.59, 4.87, 7.12], [5.87, 2.1, 10.28], [6.84, 2.45, 7.47], [3.02, 6.78, 3.5], [6.57, 10.09, 10.32], [6.73, 4.13, 2.42], [9.18, 10.43, 1.03], [2.61, 2.79, 4.38], [5.61, 6.75, 2.53], [3.09, 9.57, 10.41], [8.26, 1.74, 9.45], [5.79, 0.47, 5.35], [10.46, 3.42, 1.72], [1.52, 6.01, 1.6], [0.49, 9.21, 9.99], [7.22, 10.24, 2.81], [8.0, 2.15, 1.64], [1.84, 7.67, 8.0], [2.71, 3.5, 1.44], [9.28, 5.78, 9.02], [8.62, 8.33, 8.61], [6.51, 7.13, 10.08], [10.11, 7.29, 0.83], [4.44, 2.61, 6.02], [0.04, 9.79, 6.83], [10.02, 8.79, 2.99], [3.69, 7.04, 0.28], [0.16, 3.84, 4.36], [3.47, 0.01, 5.98], [10.2, 4.37, 6.91], [7.78, 7.93, 1.58], [5.4, 8.46, 4.56], [1.22, 6.02, 9.71], [2.74, 1.86, 9.6], [2.79, 0.6, 3.34], [8.48, 5.36, 4.06], [3.74, 7.76, 6.16], [0.1, 1.08, 9.2], [6.82, 7.84, 6.76], [4.15, 1.23, 1.13], [5.26, 1.89, 3.29], [1.2, 5.98, 5.72], [2.1, 0.04, 8.04], [4.39, 3.29, 8.55], [1.63, 2.25, 6.84], [2.16, 4.9, 7.81], [1.48, 8.82, 4.75], [1.29, 1.01, 1.1], [10.13, 1.4, 3.2], [3.78, 5.2, 6.06]], "Ti": [[8.91, 7.02, 2.84], [6.67, 0.97, 8.94], [9.91, 5.4, 5.2], [5.79, 3.68, 3.82], [4.07, 1.31, 4.66], [1.39, 7.7, 3.42], [0.29, 1.05, 7.39], [6.42, 8.43, 3.04], [1.65, 0.24, 9.91], [9.15, 10.34, 3.09], [3.26, 10.22, 1.81], [4.1, 2.84, 10.47]]}}, "density": {"method": "The volume that VASP's r²SCAN+rVV10 gave after the learned potential's quench.", "known_error": "It was 4% from the measured density (root mean square) in 45 oxide glasses and dense films.", "g_per_cm3": 7.99}, "thermal_conductivity": {"method": "Calculated by the harmonic theory of Allen and Feldman, in r²SCAN+rVV10 without spin, by our plane-wave PAW DFT code. That relaxed the cell's atoms again at its volume, to 0.003 eV/Å, and found its force constants by perturbation theory, at 500 eV and Γ. They were interpolated to 4×4×4 wavevectors, with the long-ranged forces of the Born charges. A mode's diffusivity sums its couplings to the others by the heat flux, and we gave that sum's delta function a Gaussian's standard deviation of 1.2 meV, which is four spacings of the lower half of the modes. The modes have Bose–Einstein statistics, and the structure is frozen at every temperature. Anharmonicity, the long free paths of sound waves, any electrons' heat and a film's interfaces are left out.", "known_error": "It usually reads low, and it failed its check on films. For about 55 bulk oxide glasses at room temperature, it gave a median 0.8 of the measured value, and 0.65 to 1.1 for eight in ten. About a quarter of those were measured as diffusivities, which we multiplied by our own heat capacities. For 19 oxide and nitride films the median was 0.8 too, but that range was 0.5 to 1.6, and it predicted the changes between one laboratory's films no better than assuming none. In–Zn and In–Ga–Zn oxides read 0.45 to 0.75, and no oxide of Hf or Zr could be checked. Other temperatures are nearly unchecked, and the cold values can be much lower still, as Si₃N₄'s was at 100 K.", "at_300_k_w_per_m_k": 0.934, "along_x_y_and_z_at_300_k_w_per_m_k": [0.923, 0.949, 0.931], "by_temperature_w_per_m_k": {"100 K": 0.404, "150 K": 0.594, "200 K": 0.744, "250 K": 0.854, "300 K": 0.934, "400 K": 1.04, "500 K": 1.09, "600 K": 1.13}}, "dielectric_response": {"method": "Perturbation theory in r²SCAN+rVV10 by our DFT code, on a shifted 2×2×2 mesh, with the ions' part from the harmonic modes at Γ. One soft mode can dominate that part in a cell.", "known_error": "These weren't themselves checked against measurements. In 356 oxide cells both constants were a median 2% above those of a method in VASP, whose static constant erred by about 25% against measured oxides. That one was 1.6 to 1.8 times too high for five of nine films with much La or Zr, and only 0.4 to 0.6 of the four highest measured constants, those of Nb₂O₅, SrTa₂O₆, LaLuO₃ and a bismuth borate.", "electronic_dielectric_constant": 5.03, "static_dielectric_constant": 26.8, "mean_born_charges_e": {"Hf": 5.2, "O": -2.58, "Ti": 5.1}}, "run_times": ["r²SCAN+rVV10 relaxation, perturbation theory with a field and Allen–Feldman sums in our DFT code (102 atoms): 696 s on 16 vCPUs (AMD EPYC)."]}